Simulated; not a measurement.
{"formula": "SrEuO(BO3)", "space_group": "Pnma", "property": "band gap", "method": {"name": "HSE06, without phonons or spin–orbit coupling", "program": "dft", "known_error": "We have no test on trivalent europium, whose empty 4f level may set the gap, and in our tests on three chalcogenides of divalent europium, whose gaps start from 4f levels, HSE06 was 1 to 1.5 eV narrower than the measured gap."}, "notes": ["HSE06 with spin–orbit coupling isn't set up here for magnets.", "Spin–orbit coupling, which is left out, splits a partly filled f shell, and may change this gap markedly.", "The remaining notes are on the crystal's structure and ground state.", "r²SCAN puts Eu's filled 4f levels too high, which narrows the gap of a compound of divalent Eu or closes it, and its volume can be 5% too small. It also binds trivalent Eu too weakly, by about 0.6 eV for each Eu atom beyond its usual error, in our test against measurement.", "r²SCAN can choose the wrong magnetic order, or give one to a crystal that really has none."], "caution": "The crystal's structure or ground state is in some doubt; see the notes after the results.", "structure": {"cell": {"a": 10.982, "b": 3.727, "c": 9.74}, "sites": [["Sr", "4c", 0.0812, 0.25, 0.1618], ["Eu", "4c", 0.1154, 0.25, 0.5803], ["B", "4c", 0.2028, 0.25, 0.8663], ["O", "4c", 0.0764, 0.25, 0.8563], ["O", "4c", 0.2565, 0.25, 0.9945], ["O", "4c", 0.273, 0.25, 0.748], ["O", "4c", 0.5001, 0.25, 0.1112]], "relaxed_in": "r²SCAN", "starting_structure": "a guess, made by putting other elements into another crystal's structure, and relaxing or resizing it with learned potentials"}, "values": {"band_gap_eV": 3.58, "gap_type": "direct", "valence_top_at": "Γ", "conduction_bottom_at": "Γ", "least_direct_gap_eV": 3.58, "band_gap_with_spin_orbit_eV": null}, "ground_state": {"method": "r²SCAN", "program": "dft", "energy_above_hull_meV_per_atom": 0, "band_gap_eV": 0.53, "magnetic_order": "ferromagnetic", "kind_of_order_is_decided_in_this_method": false}, "notes_on_the_results": {"notes": ["Both edges belong to the majority spin.", "The remaining notes are on the crystal's structure and ground state.", "Its Eu has a moment of about 6 μB, which marks it as trivalent, or nearly so. The real trivalent ion has no moment in its ground state, since its orbital moment, which is left out here, cancels its spin. r²SCAN also puts its one empty majority-spin 4f level at or just above the Fermi level, which closes any real gap or makes it far too narrow.", "The magnetic order is undecided, since the lowest states are too close to rank with confidence."]}, "run_times": {"this_property": ["HSE06 single point with band energies (28 atoms, 24 k-points, bands at 5 k-points, spin-polarised): 2.2 min on 16 vCPUs (Intel Xeon)."]}}